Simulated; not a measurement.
{"formula": "Li6IrO6", "space_group": "R-3", "property": "electric field gradients and quadrupole couplings", "method": {"name": "r²SCAN", "program": "dft", "known_error": "These runs use the DFT code's usual PAW data, as the ground state did."}, "notes": ["The gradients are for atoms at rest. Vzz is the tensor's principal value of largest size. A coupling is the size of eQVzz/h, for the isotope's tabulated quadrupole moment Q (Stone, IAEA, INDC(NDS)-0833, 2021).", "Spin–orbit coupling is left out, which can move the gradients at and beside Ir. In our tests it moved some heavy elements' by next to nothing, and Bi's in Bi₂Se₃ by over half.", "The gradients are those of the magnetic state, whose order, uneven filling of the orbitals or slight distortion can give a site a gradient or an asymmetry that the structure's symmetry forbids. Where it makes a site's atoms differ, the largest is given. An NQR line leaves out the hyperfine field of that order, which would split it.", "The gradient at Ir depends on how its open d shell is filled, which spin–orbit coupling, left out here, can change. In our tests on four salts of Fe with nearly degenerate d orbitals, the splittings were mostly 1.6 to 3 times too large.", "The remaining notes are on the crystal's structure and ground state.", "With spin–orbit coupling a gap in r²SCAN is usually too narrow, so it needn't be nearer the real one than the gap without.", "The magnetic orders were compared without spin–orbit coupling, which is strong on Ir, and can change which is lowest.", "r²SCAN can choose the wrong magnetic order, or give one to a crystal that really has none."], "caution": "The crystal's structure or ground state is in some doubt; see the notes after the results.", "structure": {"cell": {"a": 7.778, "c": 6.895}, "sites": [["Li", "18f", 0.0383, 0.2639, 0.6771], ["Ir", "3a", 0, 0, 0], ["O", "18f", 0.0554, 0.2243, 0.1642]], "relaxed_in": "r²SCAN", "starting_structure": "a guess, made by putting other elements into another crystal's structure, and relaxing or resizing it with learned potentials"}, "values": {"sites": {"Li": {"Vzz_1e21_V_per_m2": -0.114, "asymmetry": 0.5, "isotope": "7Li", "quadrupole_coupling_size_MHz": 0.11, "highest_NQR_line_MHz": 0.057}, "Ir": {"Vzz_1e21_V_per_m2": 0.59, "asymmetry": 0.0, "Vzz_axis": "along c", "isotope": "191Ir", "quadrupole_coupling_size_MHz": 11.7, "highest_NQR_line_MHz": 5.87}, "O": {"Vzz_1e21_V_per_m2": 7.84, "asymmetry": 0.24, "isotope": "17O", "quadrupole_coupling_size_MHz": 4.85, "highest_NQR_line_MHz": 1.44}}}, "ground_state": {"method": "r²SCAN", "program": "dft", "energy_above_hull_meV_per_atom": 0, "magnetic_order": "antiferromagnetic"}, "notes_on_the_results": {"notes": ["By Löwdin's projections in the DFT code, Ir's d orbitals hold 6.57 electrons, and dxy + dx²−y² − (dxz + dyz)/2 − dz² is +0.04, with z along the axis of Vzz. These counts move charge from anions to cations, so they compare only between sites with like neighbours, and to about 0.03 electron. A positive imbalance makes Vzz more positive, but uneven p orbitals, which aren't counted, often outweigh it.", "The gradient at Ir is less sure than the known error says.", "The remaining notes are on the crystal's structure and ground state.", "Without a U, the gap in r²SCAN of a compound with moments on an open d shell can be several times too narrow."]}, "run_times": {"this_property": ["r²SCAN single point with electric field gradients (26 atoms, 162 k-points, spin-polarised): 80 s on 4 vCPUs (Intel Xeon).", "r²SCAN single point (26 atoms, 162 k-points, spin-polarised): 18 s on 16 vCPUs (Intel Xeon).", "Together these used 10 vCPU-minutes."]}}